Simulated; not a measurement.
{"formula": "LiH4IO6·H2O", "space_group": "P-1", "property": "refractive index and optical absorption", "method": {"name": "r²SCAN+rVV10 by independent particles, moved to HSE06's gap, without excitons, local fields, phonons or spin–orbit coupling", "program": "dft", "known_error": "In our tests on 54 crystals with direct gaps over 1.2 eV, it missed the refractive index measured below the gap by 3% on average, while Abbe numbers were about a quarter too high, and absorption near the edge was often only half the measured."}, "notes": ["Local fields would lower the index and the absorption most for light polarised perpendicular to its chains. If p, d or f levels of I form a band edge, spin–orbit coupling mixes them, which can brighten a weak or forbidden transition, though not one that parity forbids, and can shrink the spread between polarisations.", "The remaining notes are on the crystal's structure and ground state.", "The gap in r²SCAN+rVV10 is typically 20 to 30% too narrow, by our tests."], "structure": {"cell": {"a": 5.538, "b": 5.683, "c": 9.536, "alpha": 101.06, "beta": 95.65, "gamma": 114.56}, "sites": [["Li", "2i", 0.2512, 0.2321, 0.0107], ["H", "2i", 0.139, 0.9168, 0.4171], ["H", "2i", 0.1777, 0.8604, 0.1464], ["H", "2i", 0.2164, 0.7633, -0.0109], ["H", "2i", 0.2014, 0.5445, 0.2832], ["H", "2i", 0.3136, 0.9514, 0.7348], ["H", "2i", 0.4466, 0.704, 0.5609], ["I", "2i", 0.3314, 0.3879, 0.7143], ["O", "2i", 0.0611, 0.7693, 0.3251], ["O", "2i", 0.1484, 0.8754, 0.0473], ["O", "2i", 0.2786, 0.428, 0.2372], ["O", "2i", 0.3229, 0.1099, 0.8043], ["O", "2i", 0.3356, 0.5634, 0.8934], ["O", "2i", 0.335, 0.1959, 0.5393], ["O", "2i", 0.3259, 0.6719, 0.6344]], "relaxed_in": "r²SCAN+rVV10", "starting_structure": "a measured one from the Crystallography Open Database"}, "values": {"refractive_index_at_long_wavelengths": 1.67, "electronic_permittivity": 2.78, "refractive_index_at_589_nm": 1.69, "refractive_index_at_589_nm_by_polarisation": {"at 33° from a": 1.65, "at 42° from b": 1.66, "at 43° from c": 1.75}, "birefringence_at_long_wavelengths": 0.098, "birefringence_at_589_nm": 0.099, "abbe_number": 50, "onset_of_direct_absorption_at_1_per_μm_eV": 5.24, "onset_above_band_gap_eV": 0.54, "onset_of_direct_absorption_at_10_per_μm_eV": 5.83, "direct_absorption_at_589_nm_per_μm": 0, "efficiency_of_an_ideal_solar_cell_0.5_μm_thick_by_direct_absorption_percent": 0.0}, "ground_state": {"method": "r²SCAN+rVV10", "program": "dft", "energy_above_hull_meV_per_atom": 20, "magnetic_order": "none"}, "notes_on_the_results": {"notes": ["Every transition is moved up by 1.32 eV, which makes the least direct gap 4.70 eV, as in HSE06. That is also its band gap.", "The transition across r²SCAN+rVV10's least direct gap, at Γ, is forbidden or nearly so: its Kane energy 2|p|²/m is under 0.01 eV. The first transition at that point whose mean Kane energy is 1 eV or more lies 0.57 eV higher.", "Direct absorption that is under 1 per μm, but can still matter in a thick piece, begins at the least direct gap of 4.70 eV.", "Some polarisation reaches 1 per μm at 5.00 eV, and at 5.34 eV all of them do, a spread of 0.34 eV. The first polarisation lies at 51° from b and the last at 28° from c, 83° apart.", "Up to 12 eV, the mean ε₂, smoothed, has peaks of 1.2 at 6.5 eV, 0.61 at 8.3 eV, 2.9 at 9.8 eV and 4.2 at 11.0 eV.", "The onsets share the error of HSE06's gap. In our tests on crystals other than halides to which it gave 4 to 6 eV, HSE06 missed 14 measured band gaps by 0.4 eV on average, nearly always too narrow, and 28 edges of absorption by as much, either way."]}, "run_times": {"this_property": ["HSE06 single point with band energies (30 atoms, 24 k-points, bands at 4 k-points): 26 s on 16 vCPUs (AMD EPYC).", "r²SCAN+rVV10 single point with independent-particle optics, 2 runs (30 atoms, 75 k-points): 15 s (1 k-point for the optics, 41 empty bands) and 2.9 min (68 empty bands) on 16 vCPUs (AMD EPYC).", "Together these used 57 vCPU-minutes."]}}